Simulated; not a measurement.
{"series": "A free film of a compound in the phase tetragonal (P4₂/nmc) with (100) faces, 3 layers of cations thick, at its crystal's own lattice, bare", "what_changes": "the compound", "about": "These values are gathered from the members' own records, and the series may have further members that aren't given here. A pair of members is compared in the methods that have both. The methods disagree on it if two put it in opposite orders, each by more than any stated margin, and it's otherwise too close to tell if one is within that margin. Signs are counted likewise. A percentage is null where the mean size is within the margin. Agreement between methods doesn't show that they're right.", "quantities": [{"quantity": "the film's energy over the compound's usual crystal, in meV per cation", "methods_and_checks": ["Single points, in VASP unless another code is named, on r²SCAN+rVV10 structures that the learned potential PET-MAD searched, at 0 K with static nuclei. One-shot HSE06 is HSE06's energy and levels on r²SCAN+rVV10's orbitals, without self-consistency. r²SCAN+rVV10's bare surface energies, as means over Wulff shapes, against 17 measured on oxides, nearly all by calorimetry on powders: 28% off on average (our mark is 25%), and 7 are too large in size; the changes between them are 79% off (mark 50%), and 37 of 49 go the right way. This missed our marks. The measurements disagree too: monoclinic ZrO2 has 3.45 J/m² by its heat of solution (Radha et al., 2009), and 1.93 by that of adsorbing water (Drazin and Castro, 2015). r²SCAN+rVV10's shifts of the outer atoms, against 18 from diffraction on TiO2, Al2O3, MgO and ZnO: 64% off on average (our mark is 40%), and 12 are too large in size; 16 of 18 have the right sign. This missed our marks. A search with twice the effort, from another seed, found a lower form, by over 0.02 J/m², in 0 of 40 bare films that keep their phase. The largest gain was 0.00 J/m², or 0% of their mean surface energy. The records give the forms so found, but a film with no such start may have missed as much."], "members": [{"member": "HfO2", "note": "It has left its phase, as it was cut.", "r²SCAN+rVV10": 1425.7, "r²SCAN": 1242.6, "PBEsol": 1173.0, "LDA": 1386.2, "one-shot HSE06": 1120.7, "HSE06": 1117.6}, {"member": "ZrO2", "note": "It has left its phase, as it was cut.", "r²SCAN+rVV10": 1308.5, "r²SCAN": 1139.7, "PBEsol": 1087.3, "LDA": 1300.4, "one-shot HSE06": 1050.1, "HSE06": 1051.8}, {"member": "Hf0.5Zr0.5O2", "note": "It has left its phase, as it was cut.", "r²SCAN+rVV10": 1361.2, "r²SCAN": 1185.1, "PBEsol": 1124.9, "LDA": 1338.3, "one-shot HSE06": 1080.1, "HSE06": 1079.4}], "agreement": {"margin": 3.0, "all methods": {"on_each_member's_sign": {"agree": 3, "disagree": 0}, "on_each_pair's_order": {"agree": 3, "disagree": 0}}, "r²SCAN against r²SCAN+rVV10": {"on_each_member's_sign": {"agree": 3, "disagree": 0}, "on_each_pair's_order": {"agree": 3, "disagree": 0}, "mean_difference": -176.0, "mean_absolute_difference_as_percent_of_the_mean_size": 12.9, "mean_absolute_difference_in_changes_between_members_as_percent_of_their_mean_size": 12.2}, "PBEsol against r²SCAN+rVV10": {"on_each_member's_sign": {"agree": 3, "disagree": 0}, "on_each_pair's_order": {"agree": 3, "disagree": 0}, "mean_difference": -237.0, "mean_absolute_difference_as_percent_of_the_mean_size": 17.3, "mean_absolute_difference_in_changes_between_members_as_percent_of_their_mean_size": 26.9}, "LDA against r²SCAN+rVV10": {"on_each_member's_sign": {"agree": 3, "disagree": 0}, "on_each_pair's_order": {"agree": 3, "disagree": 0}, "mean_difference": -23.5, "mean_absolute_difference_as_percent_of_the_mean_size": 1.7, "mean_absolute_difference_in_changes_between_members_as_percent_of_their_mean_size": 26.8}, "one-shot HSE06 against r²SCAN+rVV10": {"on_each_member's_sign": {"agree": 3, "disagree": 0}, "on_each_pair's_order": {"agree": 3, "disagree": 0}, "mean_difference": -282.0, "mean_absolute_difference_as_percent_of_the_mean_size": 20.6, "mean_absolute_difference_in_changes_between_members_as_percent_of_their_mean_size": 39.8}, "HSE06 against r²SCAN+rVV10": {"on_each_member's_sign": {"agree": 3, "disagree": 0}, "on_each_pair's_order": {"agree": 3, "disagree": 0}, "mean_difference": -282.0, "mean_absolute_difference_as_percent_of_the_mean_size": 20.7, "mean_absolute_difference_in_changes_between_members_as_percent_of_their_mean_size": 43.9}}}, {"quantity": "the film's gap, in eV", "methods_and_checks": ["Single points, in VASP unless another code is named, on r²SCAN+rVV10 structures that the learned potential PET-MAD searched, at 0 K with static nuclei. One-shot HSE06 is HSE06's energy and levels on r²SCAN+rVV10's orbitals, without self-consistency. The crystals' ionisation energies in HSE06, one-shot or self-consistent, against 9 from photoemission on oxides and GaN: 7% off on average (our mark is 10%), and 3 are too large in size; the changes between them are 71% off (mark 50%), and 24 of 27 go the right way. This missed our marks. A search with twice the effort, from another seed, found a lower form, by over 0.02 J/m², in 0 of 40 bare films that keep their phase. The largest gain was 0.00 J/m², or 0% of their mean surface energy. The records give the forms so found, but a film with no such start may have missed as much. One-shot gaps are wider than self-consistent ones by 10% in TiO2, 32% in CeO2, and within 5% of them in our other compounds that had both."], "members": [{"member": "HfO2", "note": "It has left its phase, as it was cut.", "r²SCAN+rVV10": 4.82, "one-shot HSE06": 5.93, "HSE06": 5.8}, {"member": "ZrO2", "note": "It has left its phase, as it was cut.", "r²SCAN+rVV10": 4.39, "one-shot HSE06": 5.58, "HSE06": 5.47}, {"member": "Hf0.5Zr0.5O2", "note": "It has left its phase, as it was cut.", "r²SCAN+rVV10": 4.58, "one-shot HSE06": 5.76, "HSE06": 5.64}], "agreement": {"margin": 0.05, "all methods": {"on_each_member's_sign": {"agree": 3, "disagree": 0}, "on_each_pair's_order": {"agree": 3, "disagree": 0}}, "one-shot HSE06 against r²SCAN+rVV10": {"on_each_member's_sign": {"agree": 3, "disagree": 0}, "on_each_pair's_order": {"agree": 3, "disagree": 0}, "mean_difference": 1.16, "mean_absolute_difference_as_percent_of_the_mean_size": 25.2, "mean_absolute_difference_in_changes_between_members_as_percent_of_their_mean_size": 18.6}, "HSE06 against r²SCAN+rVV10": {"on_each_member's_sign": {"agree": 3, "disagree": 0}, "on_each_pair's_order": {"agree": 3, "disagree": 0}, "mean_difference": 1.04, "mean_absolute_difference_as_percent_of_the_mean_size": 22.6, "mean_absolute_difference_in_changes_between_members_as_percent_of_their_mean_size": 23.3}}}]}